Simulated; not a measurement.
{"step": "Hf(HF)NF3* → HfNF3* + HF*", "face": "HfN(100)", "about": "Part of a network of reactions for the thermal atomic layer deposition of HfN on itself. The slab was cut from the crystal at rev-vdW-DF2's lattice (a = 4.529 Å), and is 6.9 Å thick, with its lowest 50% of atoms held and Hf and N outermost. In rev-vdW-DF2 it had the lowest surface energy of 6 endings with the film's own formula, of 6 low-index faces that aren't polar, each in its smallest cell. In rev-vdW-DF2's tests of this slab with Cl, CO and an adatom, a finer k-mesh than the energies' moved an energy of adsorption by up to 0.02 eV (1.1%), a wider cell (where the site was the same) by 0.01 eV (0.6%), and more held layers by 0.07 eV (3.0%), where the percentages are of those energies' mean size. Its low work function can bring the program's warning of density in the vacuum, but 7.5 Å more vacuum moved the energies of NH₃, NH₂ and Br by at most 0.001 eV (0.1% of their binding). Vibrations are taken on a rigid slab, so by the reduced mass the stretch of a bond to one of its N, other than H's, can be a quarter or more too low.", "method": "Plane-wave PAW DFT in our DFT code. rev-vdW-DF2 made the structures and vibrations, from starts that learned potentials proposed, and r²SCAN+rVV10, optB88-vdW and RPBE are single points on those structures. optB88-vdW is close kin to rev-vdW-DF2, so their agreement shows little, and RPBE has no dispersion, so it binds large fragments too weakly. A star marks what is adsorbed. Each fragment is alone in its cell on a clean face, where a film that grows is crowded and rough. Energies are electronic, with no zero-point energy unless they say so. The slab is Hf40N40, with its lowest 40 atoms held, in a cell of 1.03 nm² by 25 Å, with a dipole correction. Its k-mesh is 2×2 shifted for structures and 3×3 for energies, which are extrapolated from a Gaussian smearing of 0.2 eV. Each energy had a search for lower electronic states. rev-vdW-DF2's also tested for a magnet, and the other methods have spin only where it found one. Wavenumbers are with the slab held still, so by the reduced mass the stretch of a bond to one of its atoms is too low, by up to about half where that atom is much the lighter. Reactants and products are each at their lowest found, and apart, from runs that aren't among those timed here. Atoms count as bonded within 1.22 times the sum of their covalent radii plus 0.1 Å, and hollows of different stacking aren't told apart.", "search": "The learned potential PET-MAD began 18 scans and 40 guesses with the bonds half made, and refined the lowest, which it also tried at 24 other places. Another learned potential climbed from 32 copies of the lowest tops. DFT tried 2 of the lowest paths, and a lower one may exist. Moves between sites and conformers are taken to be faster than the step. One calculator jumped between all these structures, which is the likely cause of any warning on its trajectory's energy.", "known_errors": ["Against 15 barriers of small molecules on Ru, Rh, Ir and NiAl, derived from measurements (three are those of functionals that match molecular beams, one of them RPBE), the mean absolute error was 0.41 eV (46% of the mean size) in rev-vdW-DF2, 0.50 (55%) in r²SCAN+rVV10, 0.35 (39%) in optB88-vdW and 0.16 (18%) in RPBE. On average rev-vdW-DF2 put the 7 from the gas 0.56 eV (77%) too low, the 5 splittings on the surface 0.29 eV (31%) too low and the 3 recombinations 0.28 eV (22%) too high. In rev-vdW-DF2, 29 differences between them of over 0.2 eV (0.87 on average) were 58% off, and 86% had the right sign. So rev-vdW-DF2 missed our pass mark (0.2 eV and 25%, with differences under 50% off and 85% right in sign). RPBE met it. Trends between faces are barely tested. No measured case had a halogen, a precursor or a large ligand, or was on Mo or a silicide.", "In all 26 whole reactions that were checked against tabulated enthalpies (of metal halides, carbonyls and RuO₄), all four methods put the way from the gaseous precursor to the film too far uphill, by a mean 1.6 to 1.9 eV a molecule (47% to 57% of the mean size). Their spread doesn't show this error, and how it's shared among the steps is unknown.", "A random 162 steps were searched again on PET-MAD alone, about three times as hard and from another seed. In rev-vdW-DF2 its top was over 0.1 eV lower (about 14% of a typical barrier) in 24, and that much higher in 11. Only 10 of the lower ones were converged saddles that lead to the products, and those were at most 0.5 eV lower.", "As a test of the program alone, VASP made r²SCAN+rVV10 single points on the same structures for 1099 steps of smaller fragments without spin. Its barriers differed from our DFT code's by a mean 0.004 eV (0.6% of their mean size), and by at most 0.03."], "outcome": "The top is a saddle that was converged on DFT's forces, with a negative curvature along its mode. DFT relaxations from its two sides gave the structures before and after it. Those could stop at 0.05 eV/Å, so either may be a shelf and no true minimum.", "top_above_the_reactants_eV": {"rev-vdW-DF2": 0.45, "r²SCAN+rVV10": 0.54, "optB88-vdW": 0.45, "RPBE": 0.31, "range": "0.23 eV, 53% of their mean size (0.09 eV without RPBE)"}, "rates": {"about": "By transition-state theory, at kT/h over the highest in free energy of the top and the two sides, with no tunnelling, diffusion or count of equivalent paths. Where two fragments meet, a constant is per site, and is to be multiplied by both coverages. The adsorbate's atoms vibrate harmonically on a rigid slab, with imaginary modes and those under 50 cm⁻¹ raised to that, which understates the entropy of what is loosely bound.", "°C": [200, 300, 400], "forward": {"rev-vdW-DF2_zero_point_change_to_the_top_eV": 0.0, "rev-vdW-DF2_prefactor_over_the_top_at_300_°C_per_s": "6.7e+12", "log10_rate_constant_per_s": {"rev-vdW-DF2": [7.9, 8.8, 9.4], "r²SCAN+rVV10": [7.0, 8.1, 8.8], "optB88-vdW": [7.9, 8.8, 9.4], "RPBE": [9.4, 10.1, 10.5], "range": [2.4, 2.0, 1.7], "range_without_RPBE": [0.9, 0.7, 0.6]}}}, "in_rev-vdW-DF2": {"apart": {"Hf(HF)NF3*": "Hf to 4 Hf and 1 N; F to 1 Hf (×3); N to 1 Hf", "HfNF3*": "Hf to 4 Hf and 1 N; F to 1 Hf (×3); N to 1 Hf"}, "along_the_path": {"before": {"eV_against_the_top_on_the_structures_mesh": -0.45, "parting_Hf1–F2_Å": 2.29, "bonded": "Hf to 4 Hf and 1 N; F to 1 Hf (×3); N to 1 Hf"}, "top": {"eV_against_the_top_on_the_structures_mesh": 0.0, "parting_Hf1–F2_Å": 3.72, "bonded": "Hf to 4 Hf and 1 N; F to 1 Hf (×3); N to 1 Hf"}, "after": {"eV_against_the_top_on_the_structures_mesh": -0.55, "parting_Hf1–F2_Å": 4.62, "bonded": "Hf to 4 Hf and 1 N; F to 1 Hf (×4); N to 1 Hf"}}, "at_the_top": {"bonds_to_the_slab_Å": {"Hf1–N(s)": [2.11], "Hf1–Hf(s)": [3.0, 3.25, 3.26, 3.37], "F4–Hf(s)": [2.19], "F5–Hf(s)": [2.19], "F6–Hf(s)": [2.16], "N7–Hf(s)": [1.97]}, "own_bonds_Å": {"F2–H3": 0.95, "Hf1–F4": 2.09, "Hf1–F5": 2.09, "Hf1–F6": 2.33, "Hf1–N7": 1.89}, "bader_charge_e": -1.51, "bader_charges_e": {"Hf1": 2.3, "F2": -0.75, "H3": 0.71, "F4": -0.77, "F5": -0.77, "F6": -0.8, "N7": -1.44}, "work_function_eV": {"clean": 2.87, "with_it": 4.05}, "d_band_centre_of_the_bonded_atoms_when_clean_eV": 1.44, "largest_move_of_a_slab_atom_Å": 0.36, "wavenumbers_cm-1": "43i 27 93 105 114 153 156 190 212 256 266 297 313 372 411 415 630 635 745 785 3493", "structure_Å": "Hf1 0.00 0.00 2.19; F2 -2.46 -1.96 4.19; H3 -2.01 -2.14 3.37; F4 -1.98 0.67 2.12; F5 1.73 -1.18 2.13; F6 -1.03 -2.09 2.09; N7 0.85 1.69 2.14; Hf(s) 2.04 -1.19 -0.05; Hf(s) -1.12 -2.25 -0.05; Hf(s) 1.01 2.00 0.20; Hf(s) -2.17 0.91 -0.05; N(s) -0.07 -0.14 0.09"}}, "notes": ["HF* has no energy, as it relaxed to F* + H*."], "doubts": ["Some of these results are doubtful; see the notes after them."], "notes_on_the_results": {"doubts": ["No minimum was found for HF on this face, so the barrier leaves out the products. With HF as a gas they lie 0.81 eV above the reactants in rev-vdW-DF2, and 0.36 eV above this top, so freeing it takes at least that much more."]}, "run_times": ["a search for a fragment's poses with the learned potential PET-MAD (87 atoms): 1,123 s on 16 vCPUs (Intel Xeon).", "a search for a step's saddles with the learned potential PET-MAD (87 atoms): 839 s on 16 vCPUs (AMD EPYC).", "rev-vdW-DF2 search for a saddle and its ends in our DFT code, with the learned potential PET-MAD choosing the steps, 2 runs (87 atoms): 636 to 702 s each on 16 vCPUs (AMD EPYC, Intel Xeon).", "rev-vdW-DF2 relaxation of a slab in our DFT code (80 atoms): 41 s on 16 vCPUs (AMD EPYC).", "rev-vdW-DF2 single point on a slab in our DFT code, with a search for lower electronic states, 3 runs (80 to 87 atoms): 50 to 641 s each on 16 vCPUs (AMD EPYC, Intel Xeon).", "r²SCAN+rVV10 single point on a slab in our DFT code, with a search for lower electronic states, 2 runs (80 to 87 atoms): 185 to 349 s each on 16 vCPUs (AMD EPYC).", "optB88-vdW single point on a slab in our DFT code, with a search for lower electronic states, 2 runs (80 to 87 atoms): 68 to 157 s each on 16 vCPUs (AMD EPYC, Intel Xeon).", "RPBE single point on a slab in our DFT code, with a search for lower electronic states, 2 runs (80 to 87 atoms): 60 to 111 s each on 16 vCPUs (AMD EPYC, Intel Xeon).", "searches for saddles and their ends with a learned potential, and not DFT (87 atoms): 34 s on one shared H100.", "rev-vdW-DF2 force constants of an adsorbate by finite differences in our DFT code, 2 runs (87 atoms): 401 to 661 s each on 16 vCPUs (AMD EPYC, Intel Xeon)."]}